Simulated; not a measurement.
{"formula": "Ti3Al", "space_group": "Pm-3m", "property": "surface energy and work function", "of": {"face": "(1 1 1)", "termination": "Ti3Al, with Ti3Al at 2.34 Å beneath it as cut"}, "method": {"name": "r²SCAN on a slab", "program": "dft", "known_error": "In our r²SCAN tests on four faces of Fe and Ni, work functions were 0.25 to 1.0 eV too low, and Fe's mean surface energy matched measurement; other magnets' are untested."}, "notes": ["The slab was started in the crystal's magnetic order, and no other was tried at the face.", "The surface stress is rough: in our test on one face of a metal, it went from 0.8 to 1.9 N/m with the mesh and the thickness.", "The moments are sizes, for each element's outermost atoms, however deep those lie. Each is within a sphere whose radius is about 0.4 of its atom's shortest bond, so a change in that bond at the face changes the value by that alone.", "The cut breaks 21.1 Ti–Al (2.86 to 2.87 Å) and 21.1 Ti–Ti (2.86 to 2.87 Å) bonds per nm², for the two new faces together.", "The slab is bare and stoichiometric. A learned potential (PET-OMat) chose its cut and starting positions, from which r²SCAN relaxed it. A reconstruction may have been missed, and no other thickness was tried."], "caution": "Some of these results are doubtful; see the notes after them.", "structure": {"cell": {"a": 4.048}, "sites": [["Ti", "3c", 0, 0.5, 0.5], ["Al", "1a", 0, 0, 0]], "relaxed_in": "r²SCAN", "starting_structure": "a calculated one from the Alexandria database", "slab": {"atoms": 40, "thickness_A": 11.7, "surface_cell": {"a": 5.74, "b": 9.9, "gamma": 90.0}}}, "values": {"surface_energy_J_per_m2": 2.01, "work_function_eV": 4.33, "tensile_surface_stress_averaged_over_directions_N_per_m": 0.7, "outer_atoms_move_out_from_slab_middle_A": {"Ti": -0.07, "Al": 0.06}, "moment_within_spheres_of_topmost_atoms_μB": {"Ti": {"least": 0, "greatest": 0.91}}, "their_moment_within_spheres_in_the_crystal_μB": {"Ti": {"least": 0, "greatest": 0.45}}}, "ground_state": {"method": "r²SCAN", "program": "dft", "energy_above_hull_meV_per_atom": 28, "magnetic_order": "antiferromagnetic"}, "notes_on_the_results": {"notes": ["Those differ slightly, which adds to the error of any difference between the runs, and can by itself fail a check.", "The remaining notes are on the crystal's structure and ground state.", "The crystal lies 28 meV per atom above another structure of this formula, one from the Materials Project in space group P6_3/mmc.", "DFT often gives a metal weak moments that the real one lacks, so this one's may not be real.", "In its magnetic order, a distortion strains the crystal by up to 0.4%, which is averaged out in the structure that is given."]}, "run_times": {"this_property": ["The learned potential PET-OMat, first guess at the structure, which DFT may not use (8 atoms): 7 s on 4 vCPUs (AMD EPYC).", "The learned potential PET-OMat, screening and relaxations of candidate slabs, 3 runs (at most 96 atoms): from 23 s (1 face) to 78 s (8 faces) on 16 vCPUs (AMD EPYC), summing to 2.2 min.", "r²SCAN relaxation in a fixed cell, 2 runs (spin-polarised, cell with vacuum): 8.4 min (32 atoms, 35 k-points, 4 steps) and 14 min (40 atoms, 28 k-points, 5 steps) on 16 vCPUs (AMD EPYC).", "r²SCAN single point, 6 runs (spin-polarised): from 20 s (8 atoms, 1,764 k-points) to 13 min (40 atoms, 60 k-points, cell with vacuum) on 16 vCPUs, summing to 19 min.", "r²SCAN relaxation in a fixed cell, 2 runs (spin-polarised, cell with vacuum): 3.2 min (32 atoms, 35 k-points, 4 steps) and 9.8 min (16 atoms, 81 k-points, 10 steps) on 16 vCPUs.", "r²SCAN single point (32 atoms, 70 k-points, spin-polarised, cell with vacuum): 5.8 min on 16 vCPUs (AMD EPYC).", "Together these used 17 vCPU-hours.", "These runs were for 4 cuts of its faces together."]}}